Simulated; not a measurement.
{"property": "core-level binding energies and their shifts (XPS)", "surface": "bare GaN(10-10)", "species": "AlMe2Cl (chlorodimethylaluminium), adsorbed whole. Its Al is bonded to 1 N of the surface; its Cl is bonded to 1 Ga of the surface.", "structure_from": "r²SCAN+rVV10 in our DFT code relaxed it, after a search with a learned potential. It's the lowest structure found in which the adsorbate stays whole, but the search also met a lower product of a reaction. In that functional it lies at -2.95 eV from the clean slab and the free adsorbate.", "series": ["Core levels after adsorption of the methylaluminium chlorides on bare GaN(10-10), changing the number of Cl", "Core levels after adsorption of compounds of Al on bare GaN(10-10), changing the ligands", "Core levels after adsorption of AlMe2Cl on the bare nonpolar faces of hexagonal semiconductors, changing the compound", "Core levels after adsorption of AlMe2Cl on GaN(10-10), changing how the surface is ended"], "slab": "The slab was cut from the bulk crystal, with 4 bilayers and a bare, relaxed back. The lowest 2 are held. Here its cell has 48 Ga, 48 N, Al, 2 C, 6 H and Cl in all, on 0.99 nm², which makes 1.01 of the added species per nm².", "definition": "A binding energy is the energy that takes one electron out of that atom's core shell, with the other electrons relaxed and the nuclei held, as in the main line of an X-ray photoelectron spectrum (XPS). It counts from the clean face's vacuum level, with the substrate's own lines held where they are on the clean face, as spectra are aligned in practice. A measured spectrum counts from the sample's Fermi level, and so lies several eV lower, so it's the distances between the lines here, the substrate's included, that compare with one. A shift is this line less the other, so that a positive one is a higher binding energy. Its initial-state part is the change in the depth of the shell's Kohn–Sham level without a hole, and its final-state part is the rest, which is negative where the hole is better screened. Satellites, multiplets and vibrations are left out.", "method": "Plane-wave PAW DFT in VASP 6.6.1, in r²SCAN, HSE06 and PBEsol, all on that one structure, with a cutoff of 450 eV, real-space projectors, Gaussian smearing of 0.05 eV, the Γ point, and the Coulomb kernel cut off across the vacuum. The PAW files are Ga_d, N_GW, Al_GW, C, H and Cl_GW. Each energy is the difference of two self-consistent total energies, with and without the hole (ΔSCF). The hole is spherical and has no spin, and the rest of the core is frozen. The runs have no spin. The electron leaves the slab. Our own classical correction turns the thin slab, with a hole in every cell, into a thick solid with one hole. It treats the hole as a charge in a layered dielectric (after Komsa and Pasquarello, Phys. Rev. Lett. 110, 095505, 2013), whose permittivity is the slab's own answer to a field in r²SCAN. With a hole the bands' fillings are held, with few or no empty bands, so VASP's warnings of too few bands and of their order are expected. The energy is minimised until a step gains under 3 meV, or for at most 16 steps (twice, if those still gain over 30), in PBEsol from the ground state's orbitals, and then in each other functional from the last one's. That aims at the state which grows out of the ground state, though where the hole pulls an empty level down, electrons can drift into it. Charges are Bader's, from critic2, and count the hole's own. They're only a rough guide to a shift, since a hole makes its atom's basin swell, and the border between two atoms of one element moves easily. So a species' gain of Bader electrons overstates what the hole draws from the slab, most of all where its atom is bonded to the surface. A bond here is a distance within about 0.4 Å of the sum of two covalent radii.", "scale": "The calculation gives only differences, so each functional is made to match one measured line of each element, which no shift depends on: Al 2p3/2 at 72.7 eV from the Fermi level in aluminium (as given by Preobrajenski et al., 2021), with HSE06 made to match r²SCAN on AlCl3 gas instead; Cl 2p3/2 at 207.39 eV in HCl gas (as given by Beach, 1985); C 1s at 290.84 eV in CH4 gas (as given by Wang and Chong, 2025); Ga 2p3/2 at 1116.4 eV from the Fermi level in gallium (as given by the X-Ray Data Booklet), with HSE06 made to match r²SCAN on GaMe3 gas instead; N 1s at 405.52 eV in NH3 gas (as given by Jana and Herbert, 2023). ", "known_errors": "Our lab check was on OH, water and small molecules on oxides, half of them on TiO₂. r²SCAN missed 14 measured shifts between two lines of one element in one sample by 0.30 eV on average, or 11% of their mean size (HSE06 by 0.31 eV and PBEsol by 0.29 eV), and by 1.1 at most, and had the right sign in 14 of the 14 of 0.2 eV or more. It missed 4 distances between lines of unlike elements by 0.34 eV on average, or 0.16% (HSE06 by 0.26 eV and PBEsol by 0.53 eV), and by 0.5 at most. That met our own marks. It had no case like this one, with such a species on this sort of substrate, so these values' errors may be larger. The scale of Al and Ga is set in a metallic crystal, and carries over to other materials less well. On such scales r²SCAN's binding energies of gases were off from measurements by -0.1 to +0.1 eV for Sn, -1.2 to -0.3 eV for Ti, -1.1 to -0.3 eV for Cr, +0.3 to +0.4 eV for Fe and +0.2 to +0.9 eV for Co (at most 0.3%), and no other element was tested. A distance between such a line and another element's has that error too, and shifts between like compounds should be surer. On the molecules by which we chose the PAW files, r²SCAN's shifts differed on average from those of all-electron PySCF, whose whole core relaxes, by 0.15 eV for Al (6%; 6 molecules; 0.09 eV in the final-state part alone), 0.09 eV for Cl (3%; 7 molecules; 0.03 eV in the final-state part alone), 0.05 eV for C (1%; 10 molecules; 0.03 eV in the final-state part alone), 0.04 eV for Ga (2%; 4 molecules; 0.29 eV in the final-state part alone) and 0.04 eV for N (1%; 8 molecules; 0.02 eV in the final-state part alone). In tests on a few insulators and semiconductors, a line moved by 0.03 eV on average and 0.16 at most with the holes twice as far apart, at the same coverage (21 holes, in PBEsol); by 0.03 eV on average and 0.10 at most with a thicker slab (9 holes, in PBEsol); by 0.01 eV on average and 0.08 at most with a finer k-mesh (15 holes, in PBEsol); by 0.03 eV on average and 0.13 at most with a cutoff of 600 eV and exact projectors (9 holes, in r²SCAN). Between our thin slabs of one compound, the distance of the substrate's own lines from each other varies by up to about 0.4 eV (0.7 in SrTiO₃). No shift of a surface species from a free molecule was checked against measurements, and such a one also has the error of the face's vacuum level. The lines are for this coverage, and include the field of the species in the other cells. In three PBEsol tests outside metals, a quarter of the coverage moved a line by 0.14 to 0.37 eV, or 14 to 27% of the species' change to the vacuum level. A line also depends on its structure: bonds 0.02 Å shorter moved one molecule's Hf 4f by 0.22 eV.", "substrate": {"about": "Its own lines are of a hole on one atom near the clean slab's middle, which is only 5 Å under its outermost atoms, moved by their initial-state shifts to the mean of that element's atoms there.", "binding_energy_eV": {"Ga 2p3/2": {"r²SCAN": 1121.56, "HSE06": 1121.52, "PBEsol": 1121.49}, "N 1s": {"r²SCAN": 401.79, "HSE06": 401.79, "PBEsol": 402.08}}, "electronic_permittivity_in_the_slab's_middle_in_r²SCAN": 6.0, "change_of_the_vacuum_level_from_the_clean_face's_in_r²SCAN_eV": 0.36}, "lines": [{"line": "Al 2p3/2", "atom": "Al1", "which_is": "Al in AlMe2Cl, bonded to 2 C and Cl, and to N of the surface", "atoms_like_it_with_itself": 1, "bond_lengths_ang": {"C": [1.96, 1.96], "Cl": [2.4], "surface N": [1.91]}, "height_over_the_clean_face's_outermost_heavy_atom_ang": 1.9, "binding_energy_eV": {"r²SCAN": 77.92, "HSE06": 77.83, "PBEsol": 77.82}, "shifts": [{"from": "free AlMe2Cl's Al bonded to 2 C and Cl", "eV": {"r²SCAN": -2.54, "HSE06": -2.6, "PBEsol": -2.55}, "initial-state_part_in_r²SCAN_eV": -0.93, "final-state_part_in_r²SCAN_eV": -1.61}], "in_r²SCAN": {"bader_charge_without_and_with_the_hole_e": [2.31, 2.39], "species'_gain_of_bader_electrons_with_the_hole": 0.25, "correction_for_the_hole's_images_already_included_eV": 3.55}}, {"line": "Cl 2p3/2", "atom": "Cl2", "which_is": "Cl in AlMe2Cl, bonded to Al, and to Ga of the surface", "atoms_like_it_with_itself": 1, "bond_lengths_ang": {"Al": [2.4], "surface Ga": [2.31]}, "height_over_the_clean_face's_outermost_heavy_atom_ang": 2.3, "binding_energy_eV": {"r²SCAN": 204.39, "HSE06": 204.34, "PBEsol": 204.37}, "shifts": [{"from": "free AlMe2Cl's Cl bonded to Al", "eV": {"r²SCAN": -0.97, "HSE06": -0.99, "PBEsol": -1.0}, "initial-state_part_in_r²SCAN_eV": 0.85, "final-state_part_in_r²SCAN_eV": -1.82}], "in_r²SCAN": {"bader_charge_without_and_with_the_hole_e": [-0.71, 0.01], "species'_gain_of_bader_electrons_with_the_hole": 0.22, "correction_for_the_hole's_images_already_included_eV": 3.5}}, {"line": "C 1s", "atom": "C3", "which_is": "C in AlMe2Cl, bonded to 3 H and Al", "atoms_like_it_with_itself": 2, "bond_lengths_ang": {"H": [1.09, 1.09, 1.1], "Al": [1.96]}, "height_over_the_clean_face's_outermost_heavy_atom_ang": 2.6, "binding_energy_eV": {"r²SCAN": 287.82, "HSE06": 287.84, "PBEsol": 287.9}, "shifts": [{"from": "free AlMe2Cl's C bonded to 3 H and Al", "eV": {"r²SCAN": -2.08, "HSE06": -2.1, "PBEsol": -2.1}, "initial-state_part_in_r²SCAN_eV": -0.67, "final-state_part_in_r²SCAN_eV": -1.41}], "in_r²SCAN": {"bader_charge_without_and_with_the_hole_e": [-0.76, -1.39], "species'_gain_of_bader_electrons_with_the_hole": 0.12, "correction_for_the_hole's_images_already_included_eV": 3.67}}, {"line": "Ga 2p3/2", "atom": "Ga4", "which_is": "surface Ga bonded to 3 N, and to Cl of the species", "atoms_like_it_with_itself": 1, "bond_lengths_ang": {"N": [1.92, 1.92, 1.92], "species Cl": [2.31]}, "height_over_the_clean_face's_outermost_heavy_atom_ang": 0.0, "binding_energy_eV": {"r²SCAN": 1122.4, "HSE06": 1122.41, "PBEsol": 1122.26}, "shifts": [{"from": "the substrate's own line", "eV": {"r²SCAN": 0.84, "HSE06": 0.89, "PBEsol": 0.77}, "initial-state_part_in_r²SCAN_eV": 0.66, "final-state_part_in_r²SCAN_eV": 0.18}], "in_r²SCAN": {"bader_charge_without_and_with_the_hole_e": [1.62, 1.92], "correction_for_the_hole's_images_already_included_eV": 3.21}}, {"line": "N 1s", "atom": "N5", "which_is": "surface N bonded to 3 Ga, and to Al of the species", "atoms_like_it_with_itself": 1, "bond_lengths_ang": {"Ga": [1.92, 1.92, 1.92], "species Al": [1.91]}, "height_over_the_clean_face's_outermost_heavy_atom_ang": 0.0, "binding_energy_eV": {"r²SCAN": 401.6, "HSE06": 401.63, "PBEsol": 401.86}, "shifts": [{"from": "the substrate's own line", "eV": {"r²SCAN": -0.19, "HSE06": -0.15, "PBEsol": -0.22}, "initial-state_part_in_r²SCAN_eV": -0.5, "final-state_part_in_r²SCAN_eV": 0.31}], "in_r²SCAN": {"bader_charge_without_and_with_the_hole_e": [-1.8, -1.45], "correction_for_the_hole's_images_already_included_eV": 3.22}}], "agreement_of_the_functionals": {"shifts_whose_sign_they_agree_on": 5, "shifts_whose_sign_they_disagree_on": 0, "their_mean_span": "0.06 eV, or 5% of the shifts' mean size"}, "clean_face's_top_atoms'_binding_energies_in_r²SCAN_eV": ["N bonded to 3 Ga, 0.0 Å deep: 400.98", "Ga bonded to 3 N, 0.3 Å deep: 1122.21", "Ga bonded to 4 N, 0.8 Å deep: 1121.22", "N bonded to 4 Ga, 0.9 Å deep: 402.21"], "structure": {"about": "In Å, with z along the outward normal. The atoms with lines are numbered, and the rest of the species and the slab's nearest atoms follow.", "cell_ang": [[10.845, 0.0, 0.0], [-4.937, 9.095, 0.0], [0.0, 0.0, 23.0]], "atoms": ["Al1 0.00 0.00 0.00", "Cl2 1.13 -2.09 0.35", "C3 1.06 1.48 0.72", "Ga4 1.07 -1.97 -1.96", "N5 0.16 -0.29 -1.88", "C -1.82 -0.06 0.71", "H -1.81 0.00 1.81", "H -2.41 -0.93 0.41", "H -2.38 0.84 0.39", "H 0.63 2.44 0.39", "H 2.11 1.48 0.44", "H 0.99 1.50 1.82", "Ga -1.54 -0.53 -2.76", "Ga 1.28 1.00 -2.76", "N 0.03 -3.35 -2.79", "N 2.79 -1.85 -2.79", "N -2.61 -1.85 -1.96", "N 2.97 1.18 -1.96", "N -2.45 1.18 -2.81", "N 0.34 2.70 -2.81", "Ga -0.29 -2.77 -4.68", "Ga 2.48 -1.27 -4.68", "Ga 1.35 4.17 -2.16", "Ga -4.23 1.14 -2.16", "N -1.22 -1.06 -4.65", "N 1.55 0.44 -4.65", "Ga 3.83 -0.39 -2.17", "Ga -1.76 -3.42 -2.18", "Ga -4.00 4.03 -2.71", "Ga -1.20 5.55 -2.71", "Ga -1.45 2.67 -2.18", "N -2.30 4.24 -1.92"]}, "run_times": ["the ground state of a slab in VASP, in PBEsol and then r²SCAN and then HSE06, with its answer to a field (106 atoms): 2,012 s on 16 vCPUs (AMD EPYC).", "a core hole of a slab in VASP, in PBEsol and then r²SCAN and then HSE06, 5 runs (106 atoms): 898 to 1,158 s each on 16 vCPUs (AMD EPYC, Intel Xeon)."]}